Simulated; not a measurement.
{"formula": "Na2PaUSe4", "space_group": "P2/m", "property": "altermagnetism and spin splitting", "method": {"name": "r²SCAN+rVV10", "program": "dft", "known_error": "Its classing of a given order agreed with a second analysis for all 137 antiferromagnets in our tests, so it is as sure as the calculated order and structure."}, "notes": ["These values belong to the calculated collinear order, which may well not be the real one, and another order would have others.", "The values leave out spin–orbit coupling.", "The remaining notes are on the crystal's structure and ground state.", "Few compounds of Pa have been made, so a missing competing phase is likelier than usual.", "A partly filled 5f shell has several states in r²SCAN, and a calculation can end in one that is up to 0.1 eV per atom above the lowest, with another gap and another ranking of the magnetic orders.", "The moments on protactinium and uranium are the spins alone, without the orbital moment, which opposes the spin and is usually as large or larger. The real moments on protactinium and uranium, and their order, may be quite different, or they may vanish.", "r²SCAN puts the filled 5f levels of protactinium and uranium too high and the empty ones too low, which can close a gap.", "r²SCAN+rVV10 can give a metal moments that are too large, or that the real one lacks, and can choose the wrong order."], "structure": {"cell": {"a": 7.141, "b": 4.074, "c": 7.436, "beta": 108.26}, "sites": [["Na", "1a", 0, 0, 0], ["Na", "1e", 0.5, 0.5, 0], ["Pa", "1f", 0, 0.5, 0.5], ["U", "1g", 0.5, 0, 0.5], ["Se", "2m", 0.2458, 0, 0.7429], ["Se", "2n", 0.2485, 0.5, 0.2572]], "relaxed_in": "r²SCAN+rVV10", "starting_structure": "a calculated one from the Alexandria database"}, "values": {"is_altermagnet": false, "largest_spin_moment_within_a_sphere_μB": 2.62}, "ground_state": {"method": "r²SCAN+rVV10", "program": "dft", "energy_above_hull_meV_per_atom": 13, "magnetic_order": "antiferromagnetic"}, "notes_on_the_results": {"notes": ["In the calculated order, spins are parallel out to 7.14 Å, and opposed in all of the Pa–Pa pairs at 7.44 Å and in all of the U–U pairs at 7.44 Å. The real crystal's pattern can be another.", "It isn't an altermagnet, since a translation takes one spin's atoms to the other's, which makes the two spins' bands the same at every k-point. None of the orders that were searched is one."]}}